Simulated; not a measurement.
{"formula": "C7H8CuIN2O", "space_group": "P-1", "property": "surface energy and band edges", "of": {"face": "(0 1 0)", "termination": "H (out of CH), with 2 H at 0.12 Å, C at 0.46 Å, H at 1.33 Å, CO at 1.97 Å, C at 2.18 Å, CNH2 at 2.66 Å, C at 2.89 Å, C (out of CH) at 3.64 Å and CH at 3.93 Å beneath it as cut"}, "method": {"name": "r²SCAN+rVV10 on a slab, with HSE06 for the band edges that are marked so", "program": "dft", "known_error": "In our tests on ten faces, ionisation energies were on average 0.4 eV off in HSE06 and 0.8 in r²SCAN, and up to 1.1 and 1.7 too low (MgO), and seven faces' affinities 0.3 and 0.4 eV off on average, and up to 0.9 and 1.2; the surface energy is untested."}, "notes": ["Layers, chains or molecules can stay where the learned potential left them, with forces under the limit, so the outer atoms' moves are unsure.", "The cut isn't flat, but goes round some atoms.", "The cut breaks no bond between nearest neighbours.", "The slab is bare and stoichiometric. A learned potential (PET-OMat) chose its cut and starting positions, from which r²SCAN+rVV10 relaxed it, with its middle held. A reconstruction may have been missed.", "The values leave out spin–orbit coupling.", "The remaining notes are on the crystal's structure and ground state.", "r²SCAN binds monovalent Cu in halides too weakly against divalent Cu and the metal, by 0.3 to 0.5 eV for each Cu atom in our tests against measurement. So it makes the real CuCl, CuBr and CuI unstable, and halides with less Cu too stable.", "r²SCAN+rVV10 puts Cu's and Ag's filled d levels too high, so such a compound's gap is typically 0.6 to 1.1 eV too narrow, and can close."], "structure": {"cell": {"a": 7.392, "b": 7.89, "c": 8.77, "alpha": 111.71, "beta": 99.87, "gamma": 107.61}, "sites": [["N", "2i", 0.1653, 0.133, 0.4091], ["N", "2i", 0.2528, 0.6338, 0.706], ["H", "2i", 0.0388, 0.7447, 0.1802], ["H", "2i", 0.104, 0.6895, 0.52], ["H", "2i", 0.205, 0.2725, 0.9099], ["H", "2i", 0.1276, 0.2538, 0.6997], ["H", "2i", 0.1907, 0.0747, 0.0474], ["H", "2i", 0.3607, 0.881, 0.1373], ["H", "2i", 0.3907, 0.1286, 0.5404], ["H", "2i", 0.396, 0.6018, 0.9113], ["Cu", "2i", 0.3073, 0.4264, 0.5296], ["C", "2i", 0.0034, 0.9829, 0.7138], ["C", "2i", 0.0784, 0.2034, 0.7922], ["C", "2i", 0.1209, 0.8868, 0.7748], ["C", "2i", 0.1529, 0.7315, 0.6574], ["C", "2i", 0.2031, 0.9479, 0.9514], ["C", "2i", 0.2991, 0.842, 0.0017], ["C", "2i", 0.3191, 0.6858, 0.8763], ["O", "2i", 0.2599, 0.0246, 0.4586], ["I", "2i", 0.3392, 0.5466, 0.2857]], "relaxed_in": "r²SCAN+rVV10", "starting_structure": "a measured one from the Crystallography Open Database", "slab": {"atoms": 120, "thickness_A": 20.2, "surface_cell": {"a": 7.39, "b": 8.77, "gamma": 80.1}}}, "values": {"surface_energy_J_per_m2": 0.18, "ionisation_energy_eV": 3.87, "electron_affinity_eV": 2.16, "ionisation_energy_hse06_eV": 4.6, "electron_affinity_hse06_eV": 1.8, "gap_at_face_eV": 1.71, "tensile_surface_stress_averaged_over_directions_N_per_m": 0.0, "outer_atoms_move_out_from_slab_middle_A": {"H": -0.06}}, "ground_state": {"method": "r²SCAN+rVV10", "program": "dft", "energy_above_hull_meV_per_atom": 277, "magnetic_order": "none"}, "run_times": {"this_property": ["The learned potential PET-OMat, first guess at the structure, which DFT may not use (40 atoms): 17 s on 4 vCPUs (AMD EPYC).", "The learned potential PET-OMat, screening and relaxations of candidate slabs, 4 runs: from 2.2 min (at most 128 atoms, 1 face) to 17 min (at most 128 atoms, 13 faces) on 16 vCPUs, summing to 32 min.", "r²SCAN+rVV10 relaxation in a fixed cell, 6 runs (cell with vacuum): from 38 s (80 atoms, 6 k-points, 9 steps) to 87 s (120 atoms, 9 k-points, 12 steps) on 16 vCPUs (AMD EPYC), summing to 6.0 min.", "r²SCAN+rVV10 single point, 12 runs: from 6 s (40 atoms, 36 k-points) to 39 s (120 atoms, 9 k-points, cell with vacuum) on 16 vCPUs (AMD EPYC), summing to 3.9 min.", "r²SCAN+rVV10 single point with band energies, 5 runs: from 9 s (40 atoms, 18 k-points, bands at 1 k-point) to 68 s (120 atoms, 9 k-points, bands at 20 k-points, cell with vacuum) on 16 vCPUs (AMD EPYC), summing to 3.5 min.", "HSE06 single point with band energies (40 atoms, 3×3×3 k-mesh, bands at 2 k-points): 26 s on 32 vCPUs (AMD EPYC).", "HSE06 single point, 3 runs (80 atoms, 4 k-points, cell with vacuum): 65 to 77 s each on 16 vCPUs (AMD EPYC), summing to 3.5 min.", "Together these used 13 vCPU-hours.", "These runs were for 3 cuts of its faces together."]}}